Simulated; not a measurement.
{"material": "amorphous Zn₀.₉Al₀.₁O₁.₀₅ on GaN", "family": "amorphous insulators on GaN and silicon carbide", "design": {"channel": "GaN", "host": "Zn", "guest": "Al", "share": 0.1, "nitrogen": 0}, "what": "one cell of amorphous Zn₀.₉Al₀.₁O₁.₀₅", "formula": "Al6Zn58O67", "method": "Quenched from the melt with the learned potential PET-MAD, which also gave the vibrations, and relaxed with its cell in r²SCAN (our DFT code). The gap with vibrations is from one snapshot, so its difference from the gap at rest is noisy. A gap is at Γ. It passes over one filled level for every 20 anions, and up to as many empty ones that are spread over fewer than ten atoms. The optical permittivity is from r²SCAN in VASP.", "check_against_measurements": {"summary": "Barriers for holes were compared with 18 photoemission values from three groups, mostly of simple oxides on GaN. A change of insulator within one group's values was 0.63 eV off, against 1.03 eV for predicting no change, but among the metal oxides alone it was hardly better than predicting no change. Barriers for electrons failed the same check (1.6 eV off, no better than no change), and oxynitrides, the interface's own dipole and the other properties are unchecked.", "properties": {"barrier for holes": {"bar": "missed, with an error in a change of 0.63 eV, where 0.5 was allowed and predicting no change gives 1.03", "least_change_taken_as_resolved": "0.65 eV"}}, "failed": {"barrier for electrons": "an error in a change of 1.63 eV, against a bar of 0.50 and 1.60 for predicting no change"}}, "known_limit": "Against 12 measured cases on GaN and SiC, ten of this method's conduction edges were within about 0.8 eV, as often high as low. MgO's was about 3 eV too low, and that of an oxide of Al and Ti 1.5 eV too high. So a change in the barrier for electrons between insulators was no better than predicting none.", "caveats": ["By our own rule, a cell is partly crystallised if its cations' strongest Bragg peak is over half a perfect crystal's. Glassy ones have 0.15 to 0.4 of it, and some lie between.", "The hybrid's gaps of these glasses can miss those of real films by about 2 eV either way. Silica's is 9.9 eV against a measured 8.9 (Afanas'ev and Stesmans, 2000), and MgO's barriers on GaN are 2.3 eV for holes and 0.1 for electrons, against a measured 1.2 and 2.8 (Supardan and colleagues, 2019)."], "quench_ps": 15.3, "partly_crystallised": false, "density_g_cm3": 5.249, "optical_permittivity_zz": 3.812, "gap_ev": {"r2scan": 1.439, "hse06": 2.632, "dielectric_dependent_pbe0": 3.474, "dielectric_dependent_pbe0_with_vibrations": 3.484}, "cations": {"Al": {"anions_around": 4.0, "median_bond_angstrom": 1.766}, "Zn": {"anions_around": 4.121, "median_bond_angstrom": 1.991}}, "largest_force_left_ev_angstrom": 0.021, "structure_from_learned_potential": {"lattice_angstrom": [[11.783, 0.0, 0.0], [0.0, 11.783, 0.0], [0.0, 0.0, 11.783]], "sites_fractional": [["Zn", 0.4331, 0.305, 0.0322], ["Zn", 0.9732, 0.9603, 0.7901], ["Zn", 0.2971, 0.9916, 0.9918], ["O", 0.4934, 0.7537, 0.5146], ["O", 0.4708, 0.2409, 0.1886], ["Al", 0.8644, 0.2099, 0.1917], ["Zn", 0.6694, 0.3564, 0.9267], ["Al", 0.5808, 0.1206, 0.5856], ["Zn", 0.0412, 0.1956, 0.5515], ["O", 0.5637, 0.9667, 0.2778], ["O", 0.9628, 0.7087, 0.3316], ["Zn", 0.9608, 0.8358, 0.1911], ["O", 0.5446, 0.7202, 0.1556], ["O", 0.2863, 0.1064, 0.2975], ["O", 0.7385, 0.4503, 0.6016], ["O", 0.3343, 0.8369, 0.2275], ["O", 0.9411, 0.2431, 0.6767], ["O", 0.3403, 0.6096, 0.7408], ["Zn", 0.6002, 0.7057, 0.8569], ["Zn", 0.4355, 0.4906, 0.826], ["Al", 0.6049, 0.4817, 0.6619], ["O", 0.3298, 0.6191, 0.1217], ["Zn", 0.9765, 0.7179, 0.6992], ["O", 0.7332, 0.7131, 0.952], ["O", 0.2535, 0.6584, 0.5009], ["Zn", 0.0426, 0.6043, 0.2155], ["Zn", 0.2057, 0.8718, 0.7898], ["O", 0.0198, 0.2295, 0.1792], ["O", 0.5579, 0.2215, 0.9512], ["Zn", 0.4848, 0.2498, 0.8016], ["O", 0.154, 0.8751, 0.4541], ["Zn", 0.8482, 0.5717, 0.5958], ["O", 0.9817, 0.4672, 0.1345], ["Zn", 0.0355, 0.4629, 0.4834], ["Zn", 0.0488, 0.489, 0.9779], ["Zn", 0.0841, 0.71, 0.4575], ["Zn", 0.4075, 0.692, 0.2601], ["Zn", 0.9331, 0.0504, 0.3494], ["O", 0.7883, 0.8362, 0.1687], ["O", 0.2536, 0.8211, 0.9523], ["Zn", 0.7989, 0.1418, 0.741], ["Zn", 0.1376, 0.1017, 0.2233], ["O", 0.3646, 0.3442, 0.8725], ["O", 0.0822, 0.3124, 0.4459], ["Zn", 0.0263, 0.3654, 0.2849], ["Zn", 0.2135, 0.3944, 0.8244], ["O", 0.3019, 0.033, 0.8333], ["O", 0.3318, 0.8518, 0.6877], ["O", 0.975, 0.0528, 0.5085], ["Zn", 0.2425, 0.7642, 0.1105], ["Zn", 0.7881, 0.8683, 0.0024], ["Zn", 0.2306, 0.0961, 0.7093], ["O", 0.5481, 0.4297, 0.063], ["Al", 0.8315, 0.4622, 0.1048], ["Zn", 0.1341, 0.2504, 0.0469], ["Zn", 0.7047, 0.6998, 0.1367], ["O", 0.7708, 0.5663, 0.1922], ["Zn", 0.3026, 0.8207, 0.5298], ["O", 0.8049, 0.0872, 0.1321], ["O", 0.6987, 0.9852, 0.9258], ["Zn", 0.5665, 0.0654, 0.9762], ["O", 0.7748, 0.6697, 0.478], ["O", 0.9682, 0.8185, 0.5654], ["Zn", 0.0325, 0.0171, 0.0269], ["O", 0.2632, 0.3303, 0.1158], ["O", 0.423, 0.559, 0.3385], ["Zn", 0.9613, 0.2544, 0.8429], ["O", 0.6231, 0.9781, 0.5579], ["Zn", 0.4956, 0.3485, 0.4479], ["Al", 0.0582, 0.9374, 0.5529], ["O", 0.0223, 0.5934, 0.5759], ["Zn", 0.7282, 0.9732, 0.24], ["Zn", 0.4638, 0.0865, 0.2238], ["O", 0.9619, 0.6182, 0.9488], ["O", 0.8944, 0.4422, 0.3883], ["O", 0.2059, 0.5322, 0.9318], ["Zn", 0.4294, 0.5981, 0.4952], ["O", 0.8521, 0.1949, 0.339], ["O", 0.3729, 0.9534, 0.4562], ["O", 0.8439, 0.6345, 0.7477], ["O", 0.0318, 0.9795, 0.242], ["Zn", 0.2567, 0.9339, 0.3343], ["Zn", 0.681, 0.9295, 0.7605], ["O", 0.6251, 0.37, 0.3542], ["O", 0.6003, 0.6301, 0.6971], ["O", 0.0857, 0.7339, 0.1294], ["O", 0.0526, 0.8086, 0.8091], ["O", 0.9495, 0.8841, 0.0129], ["Zn", 0.6401, 0.7022, 0.5508], ["Zn", 0.4903, 0.8717, 0.1543], ["O", 0.1075, 0.9844, 0.6861], ["O", 0.4713, 0.6258, 0.9181], ["Zn", 0.4483, 0.7299, 0.6928], ["Zn", 0.2746, 0.5054, 0.3485], ["Zn", 0.8639, 0.804, 0.434], ["Zn", 0.0442, 0.7556, 0.9659], ["O", 0.8033, 0.9465, 0.3886], ["O", 0.5759, 0.3999, 0.7837], ["Zn", 0.2658, 0.483, 0.0767], ["Zn", 0.8146, 0.3173, 0.6162], ["Zn", 0.7739, 0.332, 0.3796], ["O", 0.8234, 0.9819, 0.7082], ["O", 0.9618, 0.091, 0.8947], ["Zn", 0.6019, 0.3564, 0.1984], ["O", 0.12, 0.5083, 0.3253], ["Zn", 0.8321, 0.5868, 0.3405], ["O", 0.175, 0.0854, 0.0568], ["Zn", 0.3244, 0.2742, 0.2605], ["Zn", 0.2326, 0.3285, 0.5322], ["O", 0.4926, 0.4664, 0.566], ["Zn", 0.4351, 0.9696, 0.7526], ["Zn", 0.5307, 0.9147, 0.4385], ["O", 0.5476, 0.8475, 0.7823], ["O", 0.7849, 0.4771, 0.9602], ["Zn", 0.2218, 0.5674, 0.6336], ["O", 0.7829, 0.3278, 0.1494], ["O", 0.22, 0.1663, 0.5709], ["Zn", 0.7917, 0.0189, 0.5388], ["O", 0.721, 0.1793, 0.5931], ["Zn", 0.8051, 0.1104, 0.9709], ["Zn", 0.495, 0.5815, 0.0742], ["Zn", 0.3424, 0.1154, 0.4684], ["O", 0.5176, 0.1114, 0.7222], ["O", 0.3292, 0.3523, 0.4027], ["Al", 0.8274, 0.6071, 0.8931], ["O", 0.4463, 0.0014, 0.0648], ["O", 0.0802, 0.334, 0.9161], ["O", 0.7899, 0.2421, 0.8697], ["O", 0.1924, 0.4132, 0.6643], ["O", 0.4877, 0.1864, 0.4925], ["Zn", 0.3054, 0.6683, 0.899]]}, "structure_after_r2scan": {"lattice_angstrom": [[11.828, 0.228, 0.278], [0.228, 11.634, -0.254], [0.278, -0.254, 11.571]], "sites_fractional": [["Zn", 0.4186, 0.2996, 0.0333], ["Zn", 0.961, 0.9907, 0.8027], ["Zn", 0.2941, 0.9864, 0.983], ["O", 0.497, 0.7351, 0.4612], ["O", 0.4603, 0.2544, 0.206], ["Al", 0.8802, 0.2173, 0.2068], ["Zn", 0.6592, 0.3648, 0.9364], ["Al", 0.5901, 0.1014, 0.5683], ["Zn", 0.0484, 0.1902, 0.558], ["O", 0.5717, 0.9745, 0.2635], ["O", 0.9694, 0.7055, 0.3412], ["Zn", 0.9625, 0.8302, 0.2144], ["O", 0.547, 0.724, 0.1608], ["O", 0.2841, 0.1043, 0.3084], ["O", 0.7437, 0.4282, 0.5899], ["O", 0.3316, 0.8393, 0.2326], ["O", 0.9432, 0.2761, 0.6739], ["O", 0.328, 0.569, 0.765], ["Zn", 0.6274, 0.7106, 0.8291], ["Zn", 0.4435, 0.4747, 0.8408], ["Al", 0.6086, 0.4655, 0.6519], ["O", 0.3327, 0.6311, 0.1053], ["Zn", 0.9662, 0.7012, 0.7124], ["O", 0.7272, 0.7213, 0.9644], ["O", 0.2289, 0.6359, 0.5099], ["Zn", 0.047, 0.6044, 0.2088], ["Zn", 0.2193, 0.8484, 0.7786], ["O", 0.0316, 0.2385, 0.1978], ["O", 0.5536, 0.2192, 0.9559], ["Zn", 0.4977, 0.2339, 0.7987], ["O", 0.1657, 0.8591, 0.4669], ["Zn", 0.8115, 0.5773, 0.5969], ["O", 0.9755, 0.4845, 0.1226], ["Zn", 0.0067, 0.4199, 0.6115], ["Zn", 0.0445, 0.4925, 0.9675], ["Zn", 0.0725, 0.6872, 0.4768], ["Zn", 0.4041, 0.6892, 0.2576], ["Zn", 0.9495, 0.0543, 0.3525], ["O", 0.8072, 0.8384, 0.1607], ["O", 0.2407, 0.8185, 0.9516], ["Zn", 0.7885, 0.2078, 0.7128], ["Zn", 0.1493, 0.1013, 0.2182], ["O", 0.3671, 0.3275, 0.8643], ["O", 0.0749, 0.3257, 0.4703], ["Zn", 0.0356, 0.3786, 0.3179], ["Zn", 0.2205, 0.3959, 0.8328], ["O", 0.3216, 0.0101, 0.8189], ["O", 0.3587, 0.8092, 0.6819], ["O", 0.9959, 0.0448, 0.5112], ["Zn", 0.2321, 0.7767, 0.1203], ["Zn", 0.8057, 0.8675, 0.9925], ["Zn", 0.2292, 0.0847, 0.7206], ["O", 0.5304, 0.4393, 0.0535], ["Al", 0.8326, 0.4686, 0.1041], ["Zn", 0.13, 0.2519, 0.0455], ["Zn", 0.709, 0.7082, 0.1429], ["O", 0.7613, 0.5671, 0.2088], ["Zn", 0.3237, 0.786, 0.5186], ["O", 0.8269, 0.0921, 0.1392], ["O", 0.7051, 0.9934, 0.9408], ["Zn", 0.5623, 0.0645, 0.9893], ["O", 0.7543, 0.6894, 0.4855], ["O", 0.9664, 0.8148, 0.5808], ["Zn", 0.0148, 0.0158, 0.0446], ["O", 0.2639, 0.3226, 0.1138], ["O", 0.4136, 0.5414, 0.3123], ["Zn", 0.9557, 0.2647, 0.8457], ["O", 0.6321, 0.9558, 0.53], ["Zn", 0.4861, 0.3284, 0.4557], ["Al", 0.0649, 0.9237, 0.5673], ["O", 0.9817, 0.5778, 0.5807], ["Zn", 0.7405, 0.9817, 0.2405], ["Zn", 0.4616, 0.097, 0.2315], ["O", 0.9633, 0.6226, 0.9169], ["O", 0.8795, 0.4377, 0.3765], ["O", 0.2033, 0.5228, 0.9601], ["Zn", 0.5153, 0.5658, 0.4425], ["O", 0.8573, 0.1997, 0.3567], ["O", 0.3776, 0.9477, 0.4722], ["O", 0.8107, 0.6512, 0.7535], ["O", 0.0354, 0.9806, 0.2216], ["Zn", 0.2589, 0.9356, 0.3551], ["Zn", 0.6884, 0.974, 0.7712], ["O", 0.5939, 0.4146, 0.3577], ["O", 0.5975, 0.6199, 0.6754], ["O", 0.0772, 0.7378, 0.1182], ["O", 0.1168, 0.7204, 0.7656], ["O", 0.9616, 0.8882, 0.9388], ["Zn", 0.6218, 0.7681, 0.5763], ["Zn", 0.4855, 0.8745, 0.1496], ["O", 0.108, 0.9683, 0.7076], ["O", 0.4863, 0.6406, 0.8933], ["Zn", 0.4402, 0.6677, 0.7086], ["Zn", 0.2679, 0.5145, 0.3917], ["Zn", 0.859, 0.8081, 0.4568], ["Zn", 0.0637, 0.7491, 0.9422], ["O", 0.8259, 0.9485, 0.3831], ["O", 0.5825, 0.3898, 0.7796], ["Zn", 0.2455, 0.4913, 0.1188], ["Zn", 0.8104, 0.3074, 0.4854], ["Zn", 0.7403, 0.4069, 0.3018], ["O", 0.8287, 0.0257, 0.709], ["O", 0.9626, 0.1161, 0.9209], ["Zn", 0.5131, 0.4156, 0.2176], ["O", 0.1528, 0.4963, 0.2759], ["Zn", 0.8401, 0.5992, 0.3552], ["O", 0.1698, 0.0823, 0.0498], ["Zn", 0.3015, 0.2806, 0.2682], ["Zn", 0.2235, 0.3387, 0.5508], ["O", 0.4917, 0.4568, 0.5656], ["Zn", 0.4529, 0.9403, 0.7285], ["Zn", 0.5293, 0.9019, 0.4114], ["O", 0.5956, 0.8471, 0.7404], ["O", 0.7797, 0.4863, 0.9661], ["Zn", 0.1963, 0.5905, 0.6731], ["O", 0.7992, 0.3317, 0.153], ["O", 0.219, 0.1714, 0.5916], ["Zn", 0.8075, 0.0223, 0.5401], ["O", 0.7191, 0.1772, 0.5673], ["Zn", 0.799, 0.13, 0.977], ["Zn", 0.4999, 0.6034, 0.0517], ["Zn", 0.3394, 0.1122, 0.4803], ["O", 0.5427, 0.0904, 0.7159], ["O", 0.3215, 0.3507, 0.4184], ["Al", 0.8213, 0.6117, 0.8974], ["O", 0.4358, 0.0036, 0.0672], ["O", 0.0815, 0.3313, 0.9135], ["O", 0.7833, 0.256, 0.8723], ["O", 0.16, 0.4267, 0.6825], ["O", 0.4906, 0.1691, 0.4852], ["Zn", 0.3004, 0.6524, 0.9219]]}, "run_times": ["r²SCAN and HSE06 on the channel's crystal in our DFT code (4 atoms): 11 s on 16 vCPUs (Intel Xeon).", "melt, quench and vibrations of the glass with PET-MAD, 6 runs (131 atoms): 2,830 to 7,394 s each on 4 vCPUs (AMD EPYC).", "r²SCAN relaxation of the glass in our DFT code, 6 runs (131 atoms): 247 to 919 s each on 16 vCPUs (AMD EPYC).", "levels of the glass in our DFT code, once with HSE06 and twice with dielectric-dependent PBE0, 6 runs (131 atoms): 426 to 666 s each on 16 vCPUs (AMD EPYC).", "melt and quench of the insulator on the channel with PET-MAD, 10 runs (331 atoms): 1,377 to 3,104 s each on 16 vCPUs (AMD EPYC).", "r²SCAN relaxation of the stack in our DFT code, 10 runs (421 atoms): 459 to 1,028 s each on 16 vCPUs (AMD EPYC, Intel Xeon)."]}